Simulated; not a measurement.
{"step": "CHCHNH2* → CHCHNH* + H*", "face": "NiSi₂(111)", "about": "Part of a network of reactions for the thermal atomic layer deposition of NiSi2 on itself. The slab was cut from the crystal at rev-vdW-DF2's lattice (a = 5.437 Å), and is 10.9 Å thick, with its lowest 50% of atoms held and Si outermost. In rev-vdW-DF2 it had the lowest surface energy of 18 endings of 9 low-index faces that aren't polar, each in its smallest cell, at chemical potentials midway between those of the film's equilibria with its two neighbouring solids. In rev-vdW-DF2's tests of this slab with Cl, CO and an adatom, a finer k-mesh than the energies' moved an energy of adsorption by up to 0.02 eV (2.5%), a wider cell (where the site was the same) by 0.009 eV (1.1%), and more held layers by 0.01 eV (1.2%), where the percentages are of those energies' mean size.", "method": "Plane-wave PAW DFT in our DFT code. rev-vdW-DF2 made the structures and vibrations, from starts that learned potentials proposed, and r²SCAN+rVV10, optB88-vdW and RPBE are single points on those structures. optB88-vdW is close kin to rev-vdW-DF2, so their agreement shows little, and RPBE has no dispersion, so it binds large fragments too weakly. A star marks what is adsorbed. Each fragment is alone in its cell on a clean face, where a film that grows is crowded and rough. Energies are electronic, with no zero-point energy unless they say so. The slab is Ni36Si72, with its lowest 54 atoms held, in a cell of 1.15 nm² by 27.5 Å, with a dipole correction. Its k-mesh is 2×2 shifted for structures and 3×3 shifted for energies, which are extrapolated from a Gaussian smearing of 0.2 eV. Each energy had a search for lower electronic states. rev-vdW-DF2's also tested for a magnet, and the other methods have spin only where it found one. Wavenumbers are with the slab held still, so by the reduced mass the stretch of a bond to one of its atoms is too low, by up to about half where that atom is much the lighter. Reactants and products are each at their lowest found, and apart, from runs that aren't among those timed here. Atoms count as bonded within 1.22 times the sum of their covalent radii plus 0.1 Å, and hollows of different stacking aren't told apart.", "search": "The learned potential PET-MAD began 18 scans and 40 guesses with the bonds half made, and refined the lowest, which it also tried at 24 other places. Another learned potential climbed from 32 copies of the lowest tops. DFT tried 3 of the lowest paths, and a lower one may exist. Moves between sites and conformers are taken to be faster than the step. One calculator jumped between all these structures, which is the likely cause of any warning on its trajectory's energy.", "known_errors": ["Against 15 barriers of small molecules on Ru, Rh, Ir and NiAl, derived from measurements (three are those of functionals that match molecular beams, one of them RPBE), the mean absolute error was 0.41 eV (46% of the mean size) in rev-vdW-DF2, 0.50 (55%) in r²SCAN+rVV10, 0.35 (39%) in optB88-vdW and 0.16 (18%) in RPBE. On average rev-vdW-DF2 put the 7 from the gas 0.56 eV (77%) too low, the 5 splittings on the surface 0.29 eV (31%) too low and the 3 recombinations 0.28 eV (22%) too high. In rev-vdW-DF2, 29 differences between them of over 0.2 eV (0.87 on average) were 58% off, and 86% had the right sign. So rev-vdW-DF2 missed our pass mark (0.2 eV and 25%, with differences under 50% off and 85% right in sign). RPBE met it. Trends between faces are barely tested. No measured case had a halogen, a precursor or a large ligand, or was on Mo or a silicide.", "A random 162 steps were searched again on PET-MAD alone, about three times as hard and from another seed. In rev-vdW-DF2 its top was over 0.1 eV lower (about 14% of a typical barrier) in 24, and that much higher in 11. Only 10 of the lower ones were converged saddles that lead to the products, and those were at most 0.5 eV lower.", "As a test of the program alone, VASP made r²SCAN+rVV10 single points on the same structures for 1099 steps of smaller fragments without spin. Its barriers differed from our DFT code's by a mean 0.004 eV (0.6% of their mean size), and by at most 0.03."], "outcome": "The top is a saddle that was converged on DFT's forces, with a negative curvature along its mode. DFT relaxations from its two sides gave the structures before and after it. Those could stop at 0.05 eV/Å, so either may be a shelf and no true minimum.", "top_above_the_reactants_eV": {"rev-vdW-DF2": 0.75, "r²SCAN+rVV10": 0.8, "optB88-vdW": 0.76, "RPBE": 0.92, "range": "0.17 eV, 21% of their mean size (0.05 eV without RPBE)"}, "reaction_energy_eV": {"rev-vdW-DF2": -0.41, "r²SCAN+rVV10": -0.54, "optB88-vdW": -0.47, "RPBE": -0.31, "range": "0.23 eV, 53% of their mean size (0.13 eV without RPBE)", "signs": "agree"}, "rates": {"about": "By transition-state theory, at kT/h over the highest in free energy of the top and the two sides, with no tunnelling, diffusion or count of equivalent paths. Where two fragments meet, a constant is per site, and is to be multiplied by both coverages. The adsorbate's atoms vibrate harmonically on a rigid slab, with imaginary modes and those under 50 cm⁻¹ raised to that, which understates the entropy of what is loosely bound.", "°C": [200, 300, 400], "forward": {"rev-vdW-DF2_zero_point_change_to_the_top_eV": -0.16, "rev-vdW-DF2_prefactor_over_the_top_at_300_°C_per_s": "3.8e+11", "log10_rate_constant_per_s": {"rev-vdW-DF2": [5.3, 6.4, 7.2], "r²SCAN+rVV10": [4.8, 5.9, 6.8], "optB88-vdW": [5.2, 6.3, 7.1], "RPBE": [3.5, 4.9, 5.9], "range": [1.8, 1.5, 1.3], "range_without_RPBE": [0.5, 0.5, 0.4]}}, "backward": {"rev-vdW-DF2_zero_point_change_to_the_top_eV": -0.06, "rev-vdW-DF2_prefactor_over_the_top_at_300_°C_per_s": "3.7e+12", "log10_rate_constant_per_s": {"rev-vdW-DF2": [0.9, 2.9, 4.4], "r²SCAN+rVV10": [-1.1, 1.3, 3.0], "optB88-vdW": [0.1, 2.3, 3.9], "RPBE": [0.1, 2.3, 3.8], "range": [2.0, 1.6, 1.4], "range_without_RPBE": [2.0, 1.6, 1.4]}}}, "in_rev-vdW-DF2": {"apart": {"CHCHNH2*": "C to 1 Si", "CHCHNH*": "C to 1 Si; N to 1 Si", "H*": "H to 1 Si"}, "along_the_path": {"before": {"eV_against_the_top_on_the_structures_mesh": -0.77, "parting_N5–H6_Å": 1.02, "bonded": "C to 1 Si"}, "top": {"eV_against_the_top_on_the_structures_mesh": 0.0, "parting_N5–H6_Å": 1.46, "bonded": "C to 1 Si; N to 1 Si; H to 1 Si"}, "after": {"eV_against_the_top_on_the_structures_mesh": -1.13, "parting_N5–H6_Å": 3.44, "bonded": "C to 1 Si; N to 1 Si; H to 1 Si"}}, "at_the_top": {"bonds_to_the_slab_Å": {"C1–Si(s)": [1.87], "N5–Si(s)": [1.98], "H6–Si(s)": [1.74]}, "own_bonds_Å": {"C1–H2": 1.1, "C1–C3": 1.36, "C3–H4": 1.09, "C3–N5": 1.41, "N5–H7": 1.03}, "bader_charge_e": -1.17, "bader_charges_e": {"C1": -0.71, "H2": 0.04, "C3": 0.33, "H4": 0.04, "N5": -1.24, "H6": 0.0, "H7": 0.37}, "work_function_eV": {"clean": 4.74, "with_it": 4.13}, "largest_move_of_a_slab_atom_Å": 0.26, "wavenumbers_cm-1": "1301i 122 174 275 337 433 478 633 693 762 904 942 985 1147 1172 1272 1325 1528 3030 3052 3365", "structure_Å": "C1 0.00 0.00 1.84; H2 -0.76 0.40 2.52; C3 1.19 -0.32 2.42; H4 1.34 -0.17 3.49; N5 2.28 -0.90 1.74; H6 1.87 -2.21 1.26; H7 3.02 -1.17 2.40; Si(s) -0.43 -0.06 0.03; Si(s) 3.14 -0.16 0.11; Si(s) 1.45 -3.37 0.04"}}, "run_times": ["a search for a fragment's poses with the learned potential PET-MAD (115 atoms): 819 s on 16 vCPUs (AMD EPYC).", "a search for a step's saddles with the learned potential PET-MAD (115 atoms): 1,361 s on 16 vCPUs (AMD EPYC).", "rev-vdW-DF2 search for a saddle and its ends in our DFT code, with the learned potential PET-MAD choosing the steps, 2 runs (115 atoms): 477 to 1,152 s each on 16 vCPUs (AMD EPYC).", "rev-vdW-DF2 relaxation of a slab in our DFT code (108 atoms): 33 s on 16 vCPUs (AMD EPYC).", "rev-vdW-DF2 single point on a slab in our DFT code, with a search for lower electronic states, 3 runs (108 to 115 atoms): 26 to 721 s each on 16 vCPUs (AMD EPYC, Intel Xeon).", "r²SCAN+rVV10 single point on a slab in our DFT code, with a search for lower electronic states, 2 runs (108 to 115 atoms): 128 to 271 s each on 16 vCPUs (AMD EPYC).", "optB88-vdW single point on a slab in our DFT code, with a search for lower electronic states, 2 runs (108 to 115 atoms): 47 to 90 s each on 16 vCPUs (AMD EPYC, Intel Xeon).", "RPBE single point on a slab in our DFT code, with a search for lower electronic states, 2 runs (108 to 115 atoms): 45 to 66 s each on 16 vCPUs (AMD EPYC).", "searches for saddles and their ends with a learned potential, and not DFT (115 atoms): 9 s on one shared H100.", "rev-vdW-DF2 force constants of an adsorbate by finite differences in our DFT code, 2 runs (115 atoms): 929 to 1,055 s each on 16 vCPUs (Intel Xeon)."]}